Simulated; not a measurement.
{"formula": "ZnIn2Te3Se", "space_group": "P1", "property": "point defect", "of": {"defect": "F on Te's site", "site": ["Te", "1a", 0.6425, 0.1416, 0.2621]}, "method": {"name": "r²SCAN+rVV10 supercell at one k-point, searched from several starting structures in PBEsol, corrected for its size, and set against HSE06's band edges", "program": "VASP 6.6.1, with our DFT code for the band edges and the permittivity, and pydefect 0.10.1 for the correction"}, "notes": ["Charges from +1 to −3 were calculated, in a supercell of 49 atoms whose images lie 11.3 Å apart. There, at one mean-value k-point, away from Γ, VASP relaxed 21 defect structures with PBEsol, and then, with r²SCAN+rVV10, the best at each charge that the defect held. A relaxation stops, often at its first step in the second functional, once it is predicted to gain under 4 meV more in the first or 8 meV in the second, and that gain is counted. One that runs out of steps may have up to 50 meV left. The size correction (after Kumagai and Oba) uses a static permittivity of 11.1 to 11.8 by axis. Of three sites it is on the one that is lowest at a charge of +1, by 0.04 and 0.06 eV in PBEsol. Its other charges were started only there, and on another site its levels may differ.", "F₂ is taken as no richer than at 1000 K and 1 bar, and all else is at 0 K.", "The remaining notes are on the crystal's structure and ground state.", "The gap in r²SCAN+rVV10 is typically 20 to 30% too narrow, by our tests.", "With spin–orbit coupling a gap in r²SCAN+rVV10 is usually too narrow, so it needn't be nearer the real one than the gap without."], "caution": "Some of these results are doubtful; see the notes after them.", "structure": {"cell": {"a": 6.047, "b": 6.06, "c": 7.409, "alpha": 65.96, "beta": 65.98, "gamma": 89.43}, "sites": [["Zn", "1a", 0, 0, 0], ["In", "1a", 0.2355, 0.7572, 0.4841], ["In", "1a", 0.4818, 0.5195, 0.9975], ["Te", "1a", 0.393, 0.3567, 0.7263], ["Te", "1a", 0.6425, 0.1416, 0.2621], ["Te", "1a", 0.8585, 0.9348, 0.7283], ["Se", "1a", 0.0877, 0.6283, 0.247]], "relaxed_in": "r²SCAN+rVV10", "starting_structure": "a calculated one from the Open Quantum Materials Database"}, "values": {"host_band_gap_eV": 1.64, "stable_charges": [1, -1], "transition_levels": [{"charges": "+1/-1", "above_valence_band_eV": 0.85, "below_conduction_band_eV": 0.79}], "formation_energy_with_fermi_level_at_valence_band_top_eV": {"+1": 0.57, "-1": 2.28, "-2": 4.39, "-3": 6.49}, "formation_energy_with_fermi_level_in_mid_gap_eV": 1.39, "growth_for_these_energies": {"favours_the_defect": "most", "chemical_potentials_from_elements_at_0_K_eV": {"F": -3.6, "Te": -0.36}, "in_equilibrium_with": ["the phases into which the crystal would decompose, in its place", "solid ZnIn₂Se₄ from the Materials Project", "solid ZnIn₂Te₄ from the Materials Project", "solid InF₃ from the Materials Project", "solid InTe (structure by analogy)", "solid ZnSe from the Materials Project"]}}, "ground_state": {"method": "r²SCAN+rVV10", "program": "our DFT code", "energy_above_hull_meV_per_atom": 9, "magnetic_order": "none"}, "notes_on_the_results": {"notes": ["Aligned by the mean electrostatic potential, HSE06's valence-band top lies 0.21 eV below r²SCAN+rVV10's, and its conduction-band bottom 0.17 eV above r²SCAN+rVV10's, whose gap is 1.26 eV with the supercell's settings. These values leave out spin–orbit coupling, which narrows the ground state's gap by 0.21 eV. Unless it is said below, a deep level stays put while those edges move, so its depth changes by that edge's shift.", "The level (+1/−1) takes more than one electron at once (negative U), and there the charge 0 lies 0.45 eV higher with its electron self-trapped (and its self-interaction taken out).", "At a charge of +1, it has 2 In at 2.19 Å, where Te had 1 Zn at 2.66 Å and 2 In at 2.81 Å (of which 1 Zn is now 4.06 Å away), and lies 1.3 Å off the site. At a charge of −1, it has 1 Zn at 1.96 Å and 1 In at 2.24 Å, where Te had 1 Zn at 2.66 Å and 2 In at 2.81 Å (of which 1 In is now 3.13 Å away), and lies 1.2 Å off the site, and 2 In atoms have moved 0.7 Å towards the defect's site.", "These energies put the crystal 9 meV per atom above its competing phases of other formulas, which is within the functional's error, so it is taken as level with them, which narrows the chemical potentials' range or fixes them.", "The following capture's numbers are only for information, and aren't settled, since one of its two states is never stable. At a charge of 0 the defect can capture a hole from the valence-band top, which frees 1.31 eV. The atoms then move, by 7.8 amu^½ Å in mass-weighted distance, and give 0.65 eV to phonons, so the emission peaks at 0.66 eV. Of that relaxation, 0.06 eV is the correction for the cell's size, mostly for the ions' polarisation beyond it. The motion and its forces are only those within the cell. By the forces that set off that motion, the phonons' mean energy is 19 meV, and so the Huang–Rhys factor is 34. That makes the band 0.26 eV wide at half its height in the cold, and 0.44 eV at 300 K. The two states' parabolas cross 0.17 eV up, which is the classical barrier to capture without light. Any error in HSE06's gap passes into these energies. This capture is at the level (+1/0), 1.31 eV above the valence-band top and 0.34 eV below the conduction-band bottom. That isn't among the levels above, since the state at a charge of 0 misses being stable by 0.45 eV where it comes nearest. In that state the electron traps itself. 37% of its orbital is on one In, with 25% in all on two Te and 11% on one Se nearby. The In's bond to F, of 2.18 Å, lengthens by 0.17 Å, its bond to Se, of 2.59 Å, lengthens by 0.17 Å, and its 2 bonds to Te, of 2.76 to 2.79 Å, lengthen by 0.17 Å. The In moves 0.39 Å relative to those neighbours.", "With the Fermi level at the valence-band top, the formation energy is 1.88 eV at a charge of 0. By these runs that charge is never stable.", "The size correction reaches 1.8 eV, so the energy at a charge of −3 is less sure. Only the nearest neighbours are listed, so longer bonds may be left out."], "on_the_method": {"known_error": "Twenty donors' levels were 0.15 eV from measured ones on average, but the seven deeper than 0.1 eV were 0.4 off and the worst 1.4; formation energies were 0.5 eV off for Schottky and Frenkel pairs, nearly all in halides, and a like calculation of neutral oxygen vacancies was 0.8 eV off."}}, "run_times": {"this_property": ["Our DFT code, r²SCAN single point, 2 runs (7 atoms): 15 s (48 k-points) and 35 s (180 k-points) on 4 vCPUs (AMD EPYC).", "Our DFT code, r²SCAN single point with band energies (7 atoms, 48 k-points, bands at 196 k-points): 14 s on 16 vCPUs (AMD EPYC).", "Our DFT code, r²SCAN single point with band energies (7 atoms, 48 k-points, bands at 22 k-points): 16 s on 4 vCPUs (AMD EPYC).", "Our DFT code, HSE06 single point with band energies (7 atoms, 100 k-points, bands at 3 k-points): 2.4 min on 32 vCPUs (Intel Xeon).", "Our DFT code, r²SCAN single point with band energies (7 atoms, 100 k-points, bands at 4 k-points): 20 s on 4 vCPUs (Intel Xeon).", "Our DFT code, r²SCAN DFPT Γ-point phonons, permittivity and Born charges with their ground state (7 atoms, 120 k-points, 448-point k-mesh for the density and further k-points of its own for the field's response): 4.7 min on 16 vCPUs (Intel Xeon).", "pydefect, finite-size charge corrections, 25 runs: 2 s each on 4 vCPUs (Intel Xeon), summing to 50 s.", "Its runs, timed or not, include those on the perfect crystal, and any on an element, but not those behind its hull of competing phases."]}}